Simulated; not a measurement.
{"formula": "La2ScPt3Si4", "space_group": "P-4m2", "property": "relaxed structure and formation energy", "method": {"name": "r²SCAN", "program": "dft", "known_error": "On alloys and other crystals with few anions or none in our tests, it missed measured formation enthalpies by 0.05 eV per atom and volumes by 1.5% on average. Its competing phases and elements may have used any of our builds. Put on one zero, their energies agreed within 0.13 meV per atom in nine of ten, but about one magnetic run in fifty ended in another state."}, "notes": ["A learned potential took the relaxation's first steps, and DFT finished it. No distortion of lower symmetry was looked for, except any that an order of spins or orbitals brings, so the crystal may be unstable against one.", "The values with spin–orbit coupling rest on a further run, with no atom moved. All the others leave it out.", "The hull is built from a list of measured and predicted phases of these elements, in the same method. Most of those were relaxed by a learned potential and then loosely by DFT, which in a few left the potential's cell as it was.", "In our tests the cohesive energies of 22 transition metals missed by 0.4 eV per atom on average, and a compound carries its elements' errors in proportion.", "The states at the Fermi level are averaged over about 0.1 eV.", "A label such as Pt1 counts that element's sites, in the structure's order.", "The formation energy is relative to double hcp La, hcp Sc (ferromagnetic in r²SCAN, unlike the real metal; the moments lower that metal by about 40 meV per Sc atom), fcc Pt and diamond Si.", "Our list of phases has no other structure of this formula, so none was compared."], "structure": {"cell": {"a": 4.265, "c": 10.567}, "sites": [["La", "2g", 0, 0.5, 0.2629], ["Sc", "1a", 0, 0, 0], ["Pt", "1b", 0.5, 0.5, 0], ["Pt", "2g", 0, 0.5, 0.6122], ["Si", "1c", 0.5, 0.5, 0.5], ["Si", "1d", 0, 0, 0.5], ["Si", "2g", 0, 0.5, 0.8483]], "relaxed_in": "r²SCAN", "before_relaxation": {"source": "a calculated one from the Alexandria database", "space_group": "P-4m2", "cell": {"a": 4.269, "c": 10.613}, "sites": [["La", "2g", 0, 0.5, 0.2628], ["Sc", "1a", 0, 0, 0], ["Pt", "1b", 0.5, 0.5, 0], ["Pt", "2g", 0, 0.5, 0.6136], ["Si", "1c", 0.5, 0.5, 0.5], ["Si", "1d", 0, 0, 0.5], ["Si", "2g", 0, 0.5, 0.8485]]}}, "values": {"formation_energy_eV_per_atom": -1.137, "energy_above_hull_meV_per_atom": 59, "cohesive_energy_eV_per_atom": 5.9, "band_gap_eV": 0.0, "states_at_fermi_level_per_eV_per_atom": 0.4, "unenhanced_sommerfeld_coefficient_mJ_per_K2_per_mol_of_atoms": 0.94, "density_g_per_cm3": 8.81, "volume_Å3_per_atom": 19.22, "magnetic_order": "none", "formation_energy_with_spin_orbit_eV_per_atom": -1.133, "band_gap_with_spin_orbit_eV": 0.0, "states_at_fermi_level_with_spin_orbit_per_eV_per_atom": 0.4, "dimensions_of_bonding": 3, "is_polar": false, "nearest_neighbours_Å": {"Pt–Si": 2.44, "Sc–Si": 2.67, "La–Si": 3.24}, "neighbours": {"La": "8 Si (4 at 3.24 and 4 at 3.29 Å), 6 Pt (4 at 3.29 and 2 at 3.50 Å) and 2 Sc at 3.50 Å", "Sc": "4 Si at 2.67 Å, 4 Pt at 3.02 Å and 4 La at 3.50 Å", "Pt1": "4 Si at 2.67 Å, 4 Sc at 3.02 Å and 4 La at 3.50 Å", "Pt2": "5 Si (4 at 2.44 and 1 at 2.50 Å) and 4 La at 3.29 Å", "Si1 and Si2": "4 Pt at 2.44 Å, 4 Si at 3.02 Å and 4 La at 3.29 Å", "Si3": "3 Pt (1 at 2.50 and 2 at 2.67 Å), 2 Sc at 2.67 Å and 4 La at 3.24 Å"}, "shortest_distances_of_other_pairs_Å": {"Pt–Pt": 3.84}, "lowest_mixture_of_other_formulas": [{"formula": "La2PtSi3", "space_group": "P6/mmm", "share_of_atoms": 0.3, "formation_energy_eV_per_atom": -1.102, "structure_is_from": "our own calculations"}, {"formula": "ScPtSi", "space_group": "Pnma", "share_of_atoms": 0.3, "formation_energy_eV_per_atom": -1.272, "structure_is_from": "the Materials Project"}, {"formula": "LaPt2Si2", "space_group": "P4/nmm", "share_of_atoms": 0.25, "formation_energy_eV_per_atom": -1.189, "structure_is_from": "the Materials Project"}, {"formula": "LaPtSi", "space_group": "I4_1md", "share_of_atoms": 0.15, "formation_energy_eV_per_atom": -1.249, "structure_is_from": "the Materials Project"}], "energy_above_that_mixture_meV_per_atom": 59}, "notes_on_the_results": {"notes": ["No lower state came from starting with parallel spins."]}, "run_times": {"relaxation_and_ground_state": ["The learned potential PET-MAD, first guess at the structure, which DFT may not use (10 atoms): 15 s on 4 vCPUs (AMD EPYC).", "r²SCAN single point, 5 runs (10 atoms): from 11 s (192 k-points, light settings) to 19 s (432 k-points) on 4 vCPUs (AMD EPYC), summing to 78 s.", "r²SCAN relaxation (10 atoms, 196 k-points, 5 steps): 25 s on 4 vCPUs (AMD EPYC).", "r²SCAN single point with band energies (10 atoms, 256 k-points, bands at 115 k-points): 11 s on 16 vCPUs (AMD EPYC).", "r²SCAN single point with density of states (10 atoms, 147 k-points, 1,176-point k-mesh for the density of states): 8 s on 16 vCPUs (AMD EPYC).", "r²SCAN+SOC single point with density of states (10 atoms, 147 k-points, 1,176-point k-mesh for the density of states): 35 s on 16 vCPUs (AMD EPYC).", "Together these used 22 vCPU-minutes."]}}